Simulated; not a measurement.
{"formula": "KTb2CuS4", "space_group": "Cmcm", "property": "surface energy and band edges", "of": {"face": "(0 0 1)", "termination": "half a plane of KCuS, with S at 1.89 Å beneath it as cut"}, "method": {"name": "r²SCAN on a slab, with HSE06 for the band edges that are marked so", "program": "our DFT code", "known_error": "In our tests on ten faces, ionisation energies were on average 0.4 eV off in HSE06 and 0.8 in r²SCAN, and up to 1.1 and 1.7 too low (MgO), and seven faces' affinities 0.3 and 0.4 eV off on average, and up to 0.9 and 1.2; the surface energy is untested."}, "notes": ["The band edges are the crystal's own, and leave out the face's states in the gap.", "The cut leaves half of one plane on each side, and a face that ends in a whole plane can have very different values.", "The cut breaks 11.2 K–S (3.24 to 3.73 Å), 3.7 Cu–S (2.32 Å) and 3.7 Tb–S (2.71 Å) bonds per nm², besides 7.5 Tb–Cu (3.26 Å) contacts, for the two new faces together.", "The band edges leave out the 4f levels of Tb, which may really lie in the gap and set the ionisation energy or the affinity.", "The slab is bare and stoichiometric. A learned potential (PET-OMat) chose its cut and starting positions, from which r²SCAN relaxed it, with its middle held. A reconstruction may have been missed.", "The remaining notes are on the crystal's structure and ground state.", "Tb is calculated as trivalent, with its 4f electrons held in the core, so their moment and levels are left out. Its PAW file is pslibrary's, regenerated with an added f projector that was set by agreement with VASP.", "r²SCAN puts Cu's and Ag's filled d levels too high, so such a compound's gap is typically 0.6 to 1.1 eV too narrow, and can close."], "values": {"surface_energy_J_per_m2": 0.57, "ionisation_energy_eV": 4.67, "electron_affinity_eV": 3.52, "ionisation_energy_hse06_eV": 5.3, "electron_affinity_hse06_eV": 3.41, "gap_at_face_eV": 0.68, "filled_surface_states_above_valence_top_eV": 0.47, "tensile_surface_stress_averaged_over_directions_N_per_m": 0.1, "outer_atoms_move_out_from_slab_middle_A": {"S": 0.06, "K": -0.33, "Cu": -0.25}}, "structure": {"cell": {"a": 3.96, "b": 13.501, "c": 13.713}, "sites": [["K", "4c", 0, 0.1085, 0.25], ["Tb", "8f", 0, 0.3655, 0.0628], ["Cu", "4c", 0, 0.8369, 0.25], ["S", "4a", 0, 0, 0], ["S", "4c", 0, 0.4303, 0.25], ["S", "8f", 0, 0.2632, 0.6121]], "relaxed_in": "r²SCAN", "starting_structure": "a measured one from the Crystallography Open Database", "slab": {"atoms": 64, "thickness_A": 27.4, "surface_cell": {"a": 3.96, "b": 13.5, "gamma": 90.0}}}, "ground_state": {"method": "r²SCAN", "program": "our DFT code", "energy_above_hull_meV_per_atom": 0, "magnetic_order_without_4f_moments": "none"}, "notes_on_the_results": {"notes": ["Another cut of this face gives 0.55 J/m², as the mean of its two sides."]}, "run_times": {"this_property": ["The learned potential PET-OMat, first guess at the structure, which DFT may not use (16 atoms): 8 s on 4 vCPUs (AMD EPYC).", "The learned potential PET-OMat, screening and relaxations of candidate slabs, 4 runs (at most 128 atoms): from 42 s (1 face) to 6.6 min (14 faces) on 16 vCPUs, summing to 9.7 min.", "Our DFT code, r²SCAN single point, 14 runs: from 24 s (96 atoms, 1 k-point, cell with vacuum) to 6.2 min (80 atoms, 42 k-points, cell with vacuum) on 16 vCPUs, summing to 24 min.", "Our DFT code, r²SCAN single point, 7 runs: from 28 s (16 atoms, 8 k-points, cell with vacuum) to 1.9 min (32 atoms, 10 k-points, cell with vacuum) on 4 vCPUs (Intel Xeon), summing to 7.4 min.", "Our DFT code, r²SCAN relaxation in a fixed cell, 8 runs (cell with vacuum): from 23 s (16 atoms, 15 k-points, 5 steps) to 5.6 min (80 atoms, 12 k-points, 7 steps) on 16 vCPUs (Intel Xeon), summing to 17 min.", "Our DFT code, r²SCAN single point with band energies, 4 runs (cell with vacuum): from 83 s (32 atoms, 18 k-points, bands at 32 k-points) to 5.0 min (80 atoms, 16 k-points, bands at 15 k-points) on 16 vCPUs (Intel Xeon), summing to 15 min.", "Our DFT code, r²SCAN single point with band energies, 2 runs (16 atoms, bands at 1 k-point): 27 s (24 k-points) and 37 s (40 k-points) on 4 vCPUs (Intel Xeon).", "Our DFT code, HSE06 single point, 5 runs: from 2.1 min (16 atoms, 40 k-points) to 41 min (48 atoms, 5 k-points, cell with vacuum) on 16 vCPUs (Intel Xeon), summing to 99 min.", "Together these used 44 vCPU-hours.", "These runs were for 4 cuts of its faces together."]}}